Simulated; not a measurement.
{"formula": "HgInAlTe4", "space_group": "I-4", "property": "effective masses", "method": {"name": "r²SCAN+rVV10 without spin–orbit coupling or phonons, as the bare bands' conductivity masses, averaged over each edge's carriers at 300 K", "program": "The DFT code and BoltzTraP2 26.3.1", "known_error": "In our tests against HSE06 with spin–orbit coupling, r²SCAN's mean masses were 8% off for the electrons of 12 semiconductors and 13% off for the holes of nine, which were mostly too light."}, "notes": ["A carrier's mass is the harmonic mean over directions.", "The distance to the next band is the least at one k-point, among the states within 0.1 eV of the edge.", "Spin–orbit coupling on its heavy atoms can change the masses markedly.", "Spin–orbit coupling splits a degenerate valence top, and can make the holes' density-of-states mass lighter.", "The remaining notes are on the crystal's structure and ground state.", "The gap in r²SCAN+rVV10 is typically 20 to 30% too narrow, by our tests.", "With spin–orbit coupling a gap in r²SCAN+rVV10 is usually too narrow, so it needn't be nearer the real one than the gap without."], "values": {"electron_mass_mₑ": 0.18, "electron_masses_by_direction_mₑ": {"in the ab plane": 0.15, "along c": 0.27}, "electron_density_of_states_mass_mₑ": 0.17, "effective_density_of_conduction_states_at_300_K_per_cm3": 1.8e+18, "conduction_bottom_at": "Γ", "distance_to_the_next_conduction_band_eV": 0.26, "hole_mass_mₑ": 0.62, "hole_density_of_states_mass_mₑ": 1.7, "effective_density_of_valence_states_at_300_K_per_cm3": 5.6e+19, "valence_top_at": "Γ", "distance_to_the_next_valence_band_eV": 0.0}, "structure": {"cell": {"a": 6.186, "c": 12.236}, "sites": [["Hg", "2a", 0, 0, 0], ["In", "2c", 0, 0.5, 0.25], ["Al", "2b", 0, 0, 0.5], ["Te", "8g", 0.2089, 0.2609, 0.6329]], "relaxed_in": "r²SCAN+rVV10", "starting_structure": "a calculated one, made by putting other elements into a structure from the Materials Project or the Crystallography Open Database and relaxing it with the learned potential PET-OMat"}, "ground_state": {"method": "r²SCAN+rVV10", "program": "dft", "energy_above_hull_meV_per_atom": 0, "magnetic_order": "none"}, "notes_on_the_results": {"notes": ["Two bands meet at the valence top, to within 5 meV."]}, "run_times": {"this_property": ["r²SCAN+rVV10 single point with band energies, 2 runs (7 atoms, 36 k-points): 7 s (bands at 1 k-point) and 19 s (bands at 39 k-points) on 4 vCPUs (Intel Xeon).", "r²SCAN+rVV10 single point with band energies, 5 runs (7 atoms, 36 k-points): from 7 s (bands at 269 k-points) to 14 s (bands at 261 k-points) on 16 vCPUs (AMD EPYC), summing to 52 s.", "BoltzTraP2, band interpolation and Boltzmann transport (7 atoms, 5 bands, 790 irreducible k-points): 26 s on 4 vCPUs (AMD EPYC).", "Together these used 17 vCPU-minutes."]}}